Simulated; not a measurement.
{"material": "ScIn₃ on Ga₂AsSb(001)", "family": "metallic compounds on III–V and II–VI semiconductors", "design": {"semiconductor": "Ga2AsSb", "face": "(001)", "contact": "ScIn3"}, "name": "ScIn₃ on Ga₂AsSb(001)", "semiconductor": "Ga2AsSb", "semiconductor_face": "(001)", "contact": "ScIn3", "contact_structure": "relaxed from COD 1539387", "contact_space_group": "Pm-3m", "spin": "none, so any magnetic order is left out", "terminating_element": null, "segregated_element": null, "method": "Periodic cells of alternating semiconductor and contact, each with two interfaces and its own orientation of the contact, which takes the strain. The learned potential PET-MAD chose each cell's endings and arrangement. Our DFT code then relaxed all but the semiconductor's middle in r²SCAN (PAW, 480 eV). A barrier joins r²SCAN's Fermi level to the bulk's HSE06 band edges through the electrostatic potential in that middle, with spin–orbit coupling in the valence edge. It and the interface energy are means of the cell's two interfaces. The interface energy is against the bulk semiconductor and the strained contact, whose strain energy is the learned potential's, at the chemical potentials given, which are in the middle of any range that is left free, and against the pure element for any added atoms. That with no reservoir has each cell at the potentials that favour it least, of those that the two crystals allow with the difference between the two mixed elements held as given. A relaxation has settled once its forces are under 0.12 eV/Å and the next step promises under 0.03 eV, or once they are under 0.35 eV/Å and two steps have gained under 0.03 eV.", "check_against_measurements": {"summary": "This method failed its comparison with measurements on such contacts. Against 47 published barriers of cleanly laid contacts on III–V crystals, nearly all pure metals and two on an antimony-covered face, it was 0.30 eV off (root mean square), and 0.19 eV too low on average. The difference between two contacts on one crystal was 0.22 eV off, which is worse than the 0.17 eV of predicting none, though the difference between two semiconductors under one metal did beat that. These compounds, the ordered alloys and interface energies are unchecked. So these values are this method's, and aren't known to be a real contact's.", "properties": {}}, "notes": ["arsenic's chemical potential is against its layers as r²SCAN relaxed them, which lie much further apart than in grey arsenic", "every interface is clean and at 0 K; the search lets the outer 3 to 4 Å of each crystal mix, which for a reactive metal can take up most or all of the contact, as that may be only 11 Å thick", "the search is short and can miss the lowest arrangement, and the barriers have no image lowering or band bending", "the k-mesh is shifted to leave out the zone's centre, so states at a band's very edge aren't sampled; a negative barrier means that the Fermi level lies in the band, and its size is rough", "VASP supplied the band edges' small steps from the k-mesh to the true extrema, and the spin–orbit shift", "the two mixed elements' chemical potentials differ as the energies of formation of GaAs and GaSb do, or as nearly as the contact allows", "Ga₂AsSb is an ordered crystal, which stands for the alloy with equal parts", "a parent compound's calculated gap is 0.2 to 0.4 eV too narrow, so this crystal's is probably narrower than the real alloy's"], "caution": "Some of these results are doubtful; see the notes after them.", "electron_barrier_eV": -0.18, "hole_barrier_eV": 0.59, "hse06_band_gap_eV": 0.41, "interface_energy_J_per_m2": 0.3, "interface_energy_with_no_reservoir_J_per_m2": 0.85, "values_are": "means over the cells", "cells_without_a_result": 0, "barrier_standard_error_eV": 0.07, "barrier_standard_error_is": "from the 0.14 eV by which such a contact's cells usually scatter", "chemical_potentials_against_the_elements_eV": {"Ga": -0.2, "As": -0.63, "Sb": -0.2, "Sc": -0.81, "In": -0.27}, "cells": [{"contact_face": "(100)", "contact_strains_percent": [4.0, 4.0], "area_angstrom2": 87.2, "formula": "As20Ga35In36Sb20Sc18", "electron_barrier_eV": -0.17, "hole_barrier_eV": 0.58, "interface_energy_J_per_m2": 0.38, "rough_electron_barriers_at_the_semiconductors_upper_and_lower_faces_from_the_field_in_its_middle_eV": [-0.1, -0.24], "depth_of_the_deepest_atom_whose_bonding_differs_from_the_bulks_angstrom": 4.2, "k_mesh": [4, 4, 1], "largest_force_eV_per_angstrom": 0.08, "relaxation_settled": true, "thickest_mixed_layer_angstrom": 1.3, "contact_atoms": 54, "contact_atoms_over_3.6_angstrom_from_the_semiconductors": 34, "structure_from_the_learned_potential": {"lattice_angstrom": [[4.176, 8.351, 0.0], [-8.351, 4.176, 0.0], [-5.084, -2.282, 36.779]], "species": ["In", "In", "In", "In", "In", "In", "In", "In", "Sc", "Sb", "Sc", "Sc", "Sb", "Sb", "Sb", "Sc", "Sb", "Ga", "Ga", "Ga", "Ga", "Ga", "As", "As", "As", "As", "As", "Ga", "Ga", "Ga", "Ga", "Ga", "Sb", "Sb", "Sb", "Sb", "Sb", "Ga", "Ga", "Ga", "Ga", "Ga", "As", "As", "As", "As", "As", "Ga", "Ga", "Ga", "Ga", "Ga", "Sb", "Sb", "Sb", "Sb", "Sb", "Ga", "Ga", "Ga", "Ga", "Ga", "As", "As", "As", "As", "As", "Ga", "Ga", "Ga", "Ga", "Ga", "Sb", "Sb", "Sb", "Sb", "Sb", "Ga", "Ga", "Ga", "Ga", "Ga", "Sc", "Sc", "As", "As", "As", "As", "As", "In", "Sc", "In", "In", "In", "Sc", "Sc", "Sc", "In", "In", "In", "In", "In", "In", "In", "In", "Sc", "Sc", "Sc", "Sc", "In", "In", "In", "In", "In", "In", "In", "In", "In", "In", "In", "In", "Sc", "Sc", "Sc", "Sc", "In", "In", "In", "In"], "cartesian_positions_angstrom": [[-6.281, 5.2, -13.546], [-1.075, 10.564, -13.426], [0.96, 4.001, -13.416], [-4.358, 9.213, -13.385], [-3.027, 6.042, -13.45], [0.271, 7.365, -13.385], [-2.004, 3.035, -13.574], [3.292, 8.355, -13.123], [-2.052, 8.3, -11.47], [-4.185, 10.385, -10.467], [-6.238, 8.311, -10.672], [-2.003, 4.219, -10.858], [-0.072, 2.078, -10.456], [0.056, 10.476, -10.46], [-4.15, 6.25, -10.37], [-6.371, 4.16, -10.758], [0.074, 6.305, -10.476], [4.09, 8.361, -8.693], [0.044, 8.376, -8.756], [-4.085, 8.367, -8.622], [-0.024, 4.157, -8.628], [-4.199, 4.121, -8.594], [-6.308, 4.183, -7.294], [2.094, 4.195, -7.295], [2.069, 8.348, -7.304], [-2.098, 4.175, -7.251], [-2.024, 8.36, -7.301], [-2.086, 10.435, -5.902], [-6.265, 6.274, -5.906], [2.085, 6.288, -5.9], [-2.086, 2.057, -5.894], [-2.088, 6.296, -5.894], [-4.176, 2.088, -4.326], [-4.176, 6.264, -4.326], [-4.176, 10.439, -4.326], [0.0, 2.088, -4.326], [0.0, 6.264, -4.326], [-4.176, 4.176, -2.748], [-4.176, 8.351, -2.748], [0.0, 0.0, -2.748], [0.0, 4.176, -2.748], [0.0, 8.351, -2.748], [-6.264, 4.176, -1.374], [2.088, 4.176, -1.374], [2.088, 8.351, -1.374], [-2.088, 4.176, -1.374], [-2.088, 8.351, -1.374], [-2.088, 10.439, 0.0], [-6.264, 6.264, 0.0], [2.088, 6.264, 0.0], [-2.088, 2.088, 0.0], [-2.088, 6.264, 0.0], [-4.176, 2.088, 1.579], [-4.176, 6.264, 1.579], [-4.176, 10.439, 1.579], [0.0, 2.088, 1.579], [0.0, 6.264, 1.579], [-4.176, 4.176, 3.158], [-4.176, 8.351, 3.158], [0.0, 0.0, 3.158], [0.0, 4.176, 3.158], [0.0, 8.351, 3.158], [-6.264, 4.176, 4.531], [2.088, 4.176, 4.531], [2.088, 8.351, 4.531], [-2.088, 4.176, 4.531], [-2.088, 8.351, 4.531], [-2.148, 10.434, 5.891], [-6.276, 6.257, 5.893], [2.051, 6.283, 5.896], [-2.091, 2.061, 5.938], [-2.032, 6.286, 5.865], [-0.084, 10.313, 7.478], [0.032, 2.023, 7.514], [-4.098, 6.245, 7.459], [-4.244, 10.442, 7.511], [-0.022, 6.418, 7.654], [-4.054, 4.072, 8.942], [-4.496, 8.318, 9.03], [0.048, 4.119, 9.072], [-7.992, 4.132, 9.139], [-0.488, 8.794, 9.637], [1.421, 6.871, 10.282], [-2.114, 6.313, 10.034], [-2.785, 8.915, 10.708], [-2.065, 3.67, 10.352], [-5.904, 4.524, 10.389], [1.981, 4.171, 10.659], [3.493, 8.245, 11.362], [1.316, 9.705, 11.697], [-6.959, 6.104, 12.308], [-0.078, 5.256, 12.461], [-1.811, 11.21, 12.533], [-3.943, 6.972, 12.579], [-3.011, 4.187, 12.843], [-1.025, 8.117, 12.706], [3.527, 5.767, 12.626], [-0.799, 2.873, 14.469], [0.291, 10.179, 14.672], [4.332, 8.171, 14.544], [-5.172, 5.017, 14.777], [1.326, 7.104, 14.537], [2.212, 3.928, 14.687], [-2.945, 9.125, 14.832], [-1.914, 6.099, 14.896], [1.154, 1.885, 16.873], [-2.923, 3.902, 16.796], [3.299, 6.055, 16.821], [-0.775, 8.165, 16.862], [0.199, 4.965, 16.794], [-4.096, 7.089, 16.899], [2.332, 9.168, 16.824], [-1.943, 11.299, 16.832], [2.22, 3.934, 19.06], [-1.928, 6.023, 18.954], [4.366, 8.155, 19.024], [0.18, 10.266, 18.952], [-0.854, 2.933, 19.019], [-5.066, 4.999, 19.026], [1.242, 7.061, 18.943], [-2.959, 9.195, 18.963], [1.204, 1.863, 21.27], [-2.942, 3.959, 21.114], [3.298, 6.039, 21.026], [-0.848, 8.123, 20.942], [0.055, 5.003, 21.236], [-3.963, 7.107, 21.192], [2.245, 9.121, 21.169], [-1.82, 11.272, 21.208]]}, "structure_relaxed_in_r2scan": {"lattice_angstrom": [[4.176, 8.351, 0.0], [-8.351, 4.176, 0.0], [-5.086, -2.203, 36.858]], "species": ["In", "In", "In", "In", "In", "In", "In", "In", "Sc", "Sb", "Sc", "Sc", "Sb", "Sb", "Sb", "Sc", "Sb", "Ga", "Ga", "Ga", "Ga", "Ga", "As", "As", "As", "As", "As", "Ga", "Ga", "Ga", "Ga", "Ga", "Sb", "Sb", "Sb", "Sb", "Sb", "Ga", "Ga", "Ga", "Ga", "Ga", "As", "As", "As", "As", "As", "Ga", "Ga", "Ga", "Ga", "Ga", "Sb", "Sb", "Sb", "Sb", "Sb", "Ga", "Ga", "Ga", "Ga", "Ga", "As", "As", "As", "As", "As", "Ga", "Ga", "Ga", "Ga", "Ga", "Sb", "Sb", "Sb", "Sb", "Sb", "Ga", "Ga", "Ga", "Ga", "Ga", "Sc", "Sc", "As", "As", "As", "As", "As", "In", "Sc", "In", "In", "In", "Sc", "Sc", "Sc", "In", "In", "In", "In", "In", "In", "In", "In", "Sc", "Sc", "Sc", "Sc", "In", "In", "In", "In", "In", "In", "In", "In", "In", "In", "In", "In", "Sc", "Sc", "Sc", "Sc", "In", "In", "In", "In"], "cartesian_positions_angstrom": [[-6.244, 5.163, -13.482], [-1.079, 10.488, -13.452], [0.951, 3.993, -13.428], [-4.346, 9.1, -13.406], [-2.966, 6.0, -13.497], [0.232, 7.342, -13.42], [-2.014, 2.965, -13.562], [3.304, 8.284, -13.214], [-2.078, 8.222, -11.485], [-4.172, 10.374, -10.536], [-6.214, 8.307, -10.693], [-1.968, 4.239, -10.846], [-0.066, 2.079, -10.496], [0.066, 10.509, -10.414], [-4.167, 6.233, -10.367], [-6.407, 4.149, -10.653], [0.097, 6.335, -10.494], [4.079, 8.341, -8.692], [0.054, 8.381, -8.762], [-4.101, 8.365, -8.645], [-0.027, 4.146, -8.633], [-4.204, 4.132, -8.563], [-6.314, 4.204, -7.271], [2.092, 4.201, -7.289], [2.066, 8.361, -7.29], [-2.105, 4.185, -7.243], [-2.027, 8.371, -7.312], [-2.085, 10.443, -5.912], [-6.264, 6.286, -5.906], [2.083, 6.285, -5.907], [-2.088, 2.075, -5.896], [-2.088, 6.304, -5.902], [-4.176, 2.088, -4.326], [-4.176, 6.264, -4.326], [-4.176, 10.439, -4.326], [0.0, 2.088, -4.326], [0.0, 6.264, -4.326], [-4.176, 4.176, -2.748], [-4.176, 8.351, -2.748], [0.0, 0.0, -2.748], [0.0, 4.176, -2.748], [0.0, 8.351, -2.748], [-6.264, 4.176, -1.374], [2.088, 4.176, -1.374], [2.088, 8.351, -1.374], [-2.088, 4.176, -1.374], [-2.088, 8.351, -1.374], [-2.088, 10.439, 0.0], [-6.264, 6.264, 0.0], [2.088, 6.264, 0.0], [-2.088, 2.088, 0.0], [-2.088, 6.264, 0.0], [-4.176, 2.088, 1.579], [-4.176, 6.264, 1.579], [-4.176, 10.439, 1.579], [0.0, 2.088, 1.579], [0.0, 6.264, 1.579], [-4.176, 4.176, 3.158], [-4.176, 8.351, 3.158], [0.0, 0.0, 3.158], [0.0, 4.176, 3.158], [0.0, 8.351, 3.158], [-6.264, 4.176, 4.531], [2.088, 4.176, 4.531], [2.088, 8.351, 4.531], [-2.088, 4.176, 4.531], [-2.088, 8.351, 4.531], [-2.12, 10.422, 5.905], [-6.294, 6.261, 5.888], [2.046, 6.267, 5.89], [-2.102, 2.058, 5.953], [-2.027, 6.287, 5.877], [-0.078, 10.284, 7.535], [0.024, 2.049, 7.516], [-4.116, 6.264, 7.428], [-4.23, 10.453, 7.476], [0.005, 6.471, 7.59], [-4.07, 4.102, 8.917], [-4.52, 8.353, 9.031], [0.016, 4.189, 9.027], [-8.005, 4.14, 9.127], [-0.576, 8.754, 9.713], [1.337, 6.884, 10.283], [-2.202, 6.38, 10.024], [-2.885, 8.982, 10.756], [-2.076, 3.736, 10.305], [-5.926, 4.554, 10.373], [1.907, 4.191, 10.657], [3.421, 8.267, 11.298], [1.298, 9.775, 11.668], [-6.96, 6.118, 12.346], [-0.063, 5.231, 12.508], [-1.795, 11.242, 12.515], [-3.976, 6.976, 12.561], [-2.925, 4.228, 12.849], [-1.067, 8.097, 12.667], [3.533, 5.799, 12.623], [-0.812, 2.819, 14.48], [0.272, 10.191, 14.648], [4.384, 8.152, 14.561], [-5.132, 5.02, 14.762], [1.333, 7.13, 14.504], [2.206, 3.931, 14.666], [-2.947, 9.113, 14.803], [-1.893, 6.111, 14.906], [1.158, 1.869, 16.903], [-2.904, 3.89, 16.825], [3.284, 6.056, 16.81], [-0.748, 8.169, 16.852], [0.21, 4.968, 16.789], [-4.092, 7.086, 16.903], [2.332, 9.167, 16.838], [-1.927, 11.277, 16.821], [2.262, 3.95, 19.064], [-1.928, 6.037, 18.978], [4.336, 8.12, 19.034], [0.226, 10.234, 18.996], [-0.856, 2.946, 19.049], [-5.056, 4.969, 19.051], [1.238, 7.041, 18.974], [-2.944, 9.204, 18.971], [1.197, 1.881, 21.203], [-2.936, 3.984, 21.185], [3.296, 6.029, 21.1], [-0.84, 8.116, 21.008], [0.088, 5.029, 21.274], [-3.947, 7.116, 21.216], [2.241, 9.111, 21.234], [-1.837, 11.267, 21.226]]}}, {"contact_face": "(110)", "contact_strains_percent": [-1.3, -7.0], "area_angstrom2": 104.6, "formula": "As24Ga42In52Sb24Sc23", "electron_barrier_eV": -0.18, "hole_barrier_eV": 0.59, "interface_energy_J_per_m2": 0.35, "rough_electron_barriers_at_the_semiconductors_upper_and_lower_faces_from_the_field_in_its_middle_eV": [-0.37, 0.02], "depth_of_the_deepest_atom_whose_bonding_differs_from_the_bulks_angstrom": 4.5, "k_mesh": [4, 2, 1], "largest_force_eV_per_angstrom": 0.096, "relaxation_settled": true, "thickest_mixed_layer_angstrom": 0.3, "contact_atoms": 75, "contact_atoms_over_3.6_angstrom_from_the_semiconductors": 54, "structure_from_the_learned_potential": {"lattice_angstrom": [[8.351, 0.0, 0.0], [0.0, 12.527, 0.0], [0.005, -2.199, 38.451]], "species": ["In", "In", "In", "In", "In", "In", "In", "In", "In", "Sc", "Sc", "In", "In", "In", "Sc", "Sc", "Sb", "Sb", "Sb", "Sb", "Sb", "Sb", "Sc", "Ga", "Ga", "Ga", "Ga", "Ga", "Ga", "As", "As", "As", "As", "As", "As", "Ga", "Ga", "Ga", "Ga", "Ga", "Ga", "Sb", "Sb", "Sb", "Sb", "Sb", "Sb", "Ga", "Ga", "Ga", "Ga", "Ga", "Ga", "As", "As", "As", "As", "As", "As", "Ga", "Ga", "Ga", "Ga", "Ga", "Ga", "Sb", "Sb", "Sb", "Sb", "Sb", "Sb", "Ga", "Ga", "Ga", "Ga", "Ga", "Ga", "As", "As", "As", "As", "As", "As", "Ga", "Ga", "Ga", "Ga", "Ga", "Ga", "Sb", "Sb", "Sb", "Sb", "Sb", "Sb", "Ga", "Ga", "Ga", "Ga", "Ga", "Ga", "As", "As", "As", "As", "As", "Sc", "Sc", "As", "Sc", "In", "Sc", "Sc", "In", "In", "Sc", "In", "In", "In", "In", "In", "In", "In", "In", "In", "Sc", "Sc", "Sc", "Sc", "In", "In", "In", "In", "In", "In", "In", "In", "In", "In", "In", "In", "Sc", "Sc", "Sc", "Sc", "In", "In", "In", "In", "In", "In", "In", "In", "In", "In", "In", "In", "Sc", "Sc", "Sc", "Sc", "In", "In", "In", "In"], "cartesian_positions_angstrom": [[4.123, 4.79, -14.214], [0.06, 4.788, -14.221], [8.348, 7.997, -14.05], [4.189, 7.999, -14.047], [4.08, 1.62, -13.984], [0.104, 1.619, -13.995], [8.343, 11.14, -13.851], [4.189, 11.14, -13.853], [6.273, 3.295, -12.826], [6.27, 6.307, -12.545], [2.091, 6.336, -12.523], [2.093, 3.386, -12.187], [2.095, 9.333, -12.116], [6.271, 9.295, -12.079], [6.27, 12.764, -11.914], [2.091, 12.665, -11.868], [8.369, 1.948, -10.373], [4.16, 1.939, -10.37], [4.187, 10.636, -10.424], [8.35, 10.634, -10.423], [4.16, 6.262, -10.436], [8.366, 6.263, -10.436], [6.258, 4.041, -10.064], [3.926, 4.212, -8.702], [0.242, 4.216, -8.7], [4.2, 8.369, -8.812], [8.335, 8.368, -8.81], [0.008, 0.03, -8.562], [4.169, 0.027, -8.557], [6.266, -0.01, -7.226], [6.261, 4.166, -7.333], [6.267, 8.39, -7.381], [2.088, 12.481, -7.216], [2.084, 4.167, -7.164], [2.092, 8.392, -7.403], [6.264, 10.401, -5.903], [6.264, 2.095, -5.904], [6.264, 6.311, -5.954], [2.088, 10.375, -5.898], [2.088, 2.021, -5.862], [2.088, 6.378, -5.913], [0.0, 10.439, -4.326], [8.351, 2.088, -4.326], [0.0, 6.264, -4.326], [4.176, 10.439, -4.326], [4.176, 2.088, -4.326], [4.176, 6.264, -4.326], [0.0, 0.0, -2.748], [8.351, 4.176, -2.748], [8.351, 8.351, -2.748], [4.176, 12.527, -2.748], [4.176, 4.176, -2.748], [4.176, 8.351, -2.748], [6.264, 0.0, -1.374], [6.264, 4.176, -1.374], [6.264, 8.351, -1.374], [2.088, 12.527, -1.374], [2.088, 4.176, -1.374], [2.088, 8.351, -1.374], [6.264, 10.439, 0.0], [6.264, 2.088, 0.0], [6.264, 6.264, 0.0], [2.088, 10.439, 0.0], [2.088, 2.088, 0.0], [2.088, 6.264, 0.0], [0.0, 10.439, 1.579], [8.351, 2.088, 1.579], [0.0, 6.264, 1.579], [4.176, 10.439, 1.579], [4.176, 2.088, 1.579], [4.176, 6.264, 1.579], [0.0, 0.0, 3.158], [8.351, 4.176, 3.158], [8.351, 8.351, 3.158], [4.176, 12.527, 3.158], [4.176, 4.176, 3.158], [4.176, 8.351, 3.158], [6.264, 0.0, 4.531], [6.264, 4.176, 4.531], [6.264, 8.351, 4.531], [2.088, 12.527, 4.531], [2.088, 4.176, 4.531], [2.088, 8.351, 4.531], [6.278, 10.442, 5.896], [6.283, 2.085, 5.899], [6.301, 6.268, 5.898], [2.045, 10.438, 5.894], [2.064, 2.075, 5.891], [2.058, 6.282, 5.886], [4.155, 10.458, 7.461], [0.004, 1.951, 7.497], [4.173, 6.429, 7.436], [8.334, 10.472, 7.521], [4.168, 1.979, 7.477], [0.016, 6.246, 7.542], [4.063, 4.234, 8.761], [0.15, 4.013, 8.995], [-0.01, 8.427, 9.097], [4.195, 8.491, 9.159], [4.064, 12.409, 9.182], [8.3, 12.488, 9.237], [6.255, 4.23, 10.275], [2.194, 4.209, 10.542], [6.159, 12.351, 10.551], [2.076, 8.49, 10.55], [6.287, 8.448, 10.603], [4.39, 2.323, 10.79], [8.283, 6.109, 10.796], [2.034, 12.366, 10.622], [4.27, 6.148, 10.833], [1.757, 1.848, 12.365], [6.236, 10.477, 12.606], [2.123, 10.465, 12.605], [6.371, 1.189, 12.852], [2.093, 7.276, 12.9], [6.3, 4.175, 12.935], [6.309, 7.179, 13.001], [4.003, 2.604, 14.084], [0.171, 5.657, 14.196], [4.056, 5.668, 14.168], [0.082, 12.066, 14.209], [4.122, 12.098, 14.193], [0.003, 8.937, 14.274], [4.197, 8.905, 14.284], [0.07, 2.671, 14.473], [2.09, 7.354, 16.056], [2.123, 1.064, 16.083], [6.279, 7.346, 16.071], [6.223, 1.082, 16.052], [2.11, 10.489, 15.982], [2.156, 4.208, 16.055], [6.265, 10.517, 15.948], [6.2, 4.227, 16.009], [4.19, 8.91, 17.658], [4.185, 2.648, 17.715], [0.001, 8.922, 17.642], [0.0, 2.644, 17.697], [4.178, 5.81, 17.728], [4.189, 12.023, 17.662], [0.008, 5.779, 17.674], [-0.005, 12.033, 17.631], [2.084, 4.227, 19.362], [2.09, 10.462, 19.295], [6.283, 4.225, 19.34], [6.276, 10.461, 19.3], [2.081, 7.368, 19.378], [2.084, 1.065, 19.34], [6.285, 7.367, 19.368], [6.276, 1.06, 19.344], [4.194, 5.813, 21.034], [4.18, 11.98, 20.988], [-0.002, 5.81, 21.038], [0.009, 11.982, 20.995], [4.181, 2.662, 20.99], [4.195, 8.918, 21.055], [0.007, 2.66, 21.012], [-0.005, 8.925, 21.066], [2.103, 1.013, 22.559], [2.096, 7.389, 22.74], [6.264, 1.019, 22.542], [6.274, 7.396, 22.744], [2.101, 4.263, 22.662], [2.1, 10.428, 22.709], [6.267, 4.236, 22.671], [6.268, 10.468, 22.76]]}, "structure_relaxed_in_r2scan": {"lattice_angstrom": [[8.351, 0.0, 0.0], [0.0, 12.527, 0.0], [-0.002, -2.183, 38.506]], "species": ["In", "In", "In", "In", "In", "In", "In", "In", "In", "Sc", "Sc", "In", "In", "In", "Sc", "Sc", "Sb", "Sb", "Sb", "Sb", "Sb", "Sb", "Sc", "Ga", "Ga", "Ga", "Ga", "Ga", "Ga", "As", "As", "As", "As", "As", "As", "Ga", "Ga", "Ga", "Ga", "Ga", "Ga", "Sb", "Sb", "Sb", "Sb", "Sb", "Sb", "Ga", "Ga", "Ga", "Ga", "Ga", "Ga", "As", "As", "As", "As", "As", "As", "Ga", "Ga", "Ga", "Ga", "Ga", "Ga", "Sb", "Sb", "Sb", "Sb", "Sb", "Sb", "Ga", "Ga", "Ga", "Ga", "Ga", "Ga", "As", "As", "As", "As", "As", "As", "Ga", "Ga", "Ga", "Ga", "Ga", "Ga", "Sb", "Sb", "Sb", "Sb", "Sb", "Sb", "Ga", "Ga", "Ga", "Ga", "Ga", "Ga", "As", "As", "As", "As", "As", "Sc", "Sc", "As", "Sc", "In", "Sc", "Sc", "In", "In", "Sc", "In", "In", "In", "In", "In", "In", "In", "In", "In", "Sc", "Sc", "Sc", "Sc", "In", "In", "In", "In", "In", "In", "In", "In", "In", "In", "In", "In", "Sc", "Sc", "Sc", "Sc", "In", "In", "In", "In", "In", "In", "In", "In", "In", "In", "In", "In", "Sc", "Sc", "Sc", "Sc", "In", "In", "In", "In"], "cartesian_positions_angstrom": [[4.118, 4.785, -14.246], [0.061, 4.784, -14.248], [8.337, 7.976, -14.101], [4.191, 7.982, -14.098], [4.09, 1.625, -14.079], [0.088, 1.62, -14.08], [8.328, 11.142, -13.918], [4.2, 11.144, -13.929], [6.266, 3.283, -12.838], [6.26, 6.292, -12.602], [2.092, 6.357, -12.578], [2.089, 3.377, -12.264], [2.087, 9.364, -12.138], [6.265, 9.286, -12.071], [6.263, 12.801, -11.969], [2.09, 12.709, -11.981], [8.366, 1.916, -10.381], [4.163, 1.919, -10.376], [4.178, 10.671, -10.429], [8.35, 10.672, -10.429], [4.153, 6.282, -10.465], [8.377, 6.284, -10.471], [6.267, 4.117, -10.123], [3.935, 4.205, -8.725], [0.245, 4.205, -8.729], [4.198, 8.39, -8.837], [8.33, 8.39, -8.84], [0.003, 0.042, -8.541], [4.176, 0.04, -8.541], [6.265, -0.026, -7.19], [6.264, 4.163, -7.339], [6.264, 8.392, -7.378], [2.089, 12.473, -7.194], [2.088, 4.166, -7.169], [2.088, 8.392, -7.41], [6.264, 10.386, -5.896], [6.264, 2.095, -5.912], [6.263, 6.306, -5.972], [2.088, 10.367, -5.898], [2.088, 2.018, -5.867], [2.088, 6.38, -5.926], [0.0, 10.439, -4.326], [8.351, 2.088, -4.326], [0.0, 6.264, -4.326], [4.176, 10.439, -4.326], [4.176, 2.088, -4.326], [4.176, 6.264, -4.326], [0.0, 0.0, -2.748], [8.351, 4.176, -2.748], [8.351, 8.351, -2.748], [4.176, 12.527, -2.748], [4.176, 4.176, -2.748], [4.176, 8.351, -2.748], [6.264, 0.0, -1.374], [6.264, 4.176, -1.374], [6.264, 8.351, -1.374], [2.088, 12.527, -1.374], [2.088, 4.176, -1.374], [2.088, 8.351, -1.374], [6.264, 10.439, 0.0], [6.264, 2.088, 0.0], [6.264, 6.264, 0.0], [2.088, 10.439, 0.0], [2.088, 2.088, 0.0], [2.088, 6.264, 0.0], [0.0, 10.439, 1.579], [8.351, 2.088, 1.579], [0.0, 6.264, 1.579], [4.176, 10.439, 1.579], [4.176, 2.088, 1.579], [4.176, 6.264, 1.579], [0.0, 0.0, 3.158], [8.351, 4.176, 3.158], [8.351, 8.351, 3.158], [4.176, 12.527, 3.158], [4.176, 4.176, 3.158], [4.176, 8.351, 3.158], [6.264, 0.0, 4.531], [6.264, 4.176, 4.531], [6.264, 8.351, 4.531], [2.088, 12.527, 4.531], [2.088, 4.176, 4.531], [2.088, 8.351, 4.531], [6.279, 10.442, 5.909], [6.294, 2.081, 5.91], [6.32, 6.269, 5.898], [2.053, 10.435, 5.911], [2.069, 2.073, 5.909], [2.084, 6.281, 5.892], [4.162, 10.462, 7.47], [0.008, 1.969, 7.518], [4.204, 6.416, 7.425], [8.337, 10.503, 7.524], [4.185, 1.96, 7.469], [0.037, 6.271, 7.504], [4.14, 4.212, 8.711], [0.161, 4.066, 8.984], [0.046, 8.43, 9.074], [4.224, 8.477, 9.148], [4.039, 12.407, 9.204], [8.296, 12.502, 9.274], [6.26, 4.226, 10.378], [2.277, 4.234, 10.455], [6.141, 12.314, 10.562], [2.113, 8.596, 10.517], [6.318, 8.467, 10.573], [4.391, 2.364, 10.866], [8.198, 6.1, 10.854], [2.02, 12.387, 10.677], [4.27, 6.096, 10.921], [1.709, 2.029, 12.26], [6.241, 10.453, 12.668], [2.102, 10.436, 12.653], [6.349, 1.166, 12.854], [2.061, 7.21, 12.814], [6.269, 4.157, 13.01], [6.273, 7.204, 13.003], [3.937, 2.594, 14.127], [0.13, 5.68, 14.274], [4.026, 5.681, 14.254], [0.109, 12.102, 14.217], [4.089, 12.104, 14.219], [0.014, 8.875, 14.306], [4.158, 8.845, 14.301], [0.071, 2.646, 14.484], [2.081, 7.34, 16.107], [2.09, 1.054, 16.131], [6.263, 7.319, 16.125], [6.236, 1.086, 16.046], [2.1, 10.467, 16.007], [2.124, 4.195, 16.082], [6.255, 10.496, 15.952], [6.18, 4.202, 16.036], [4.181, 8.896, 17.702], [4.174, 2.613, 17.72], [-0.007, 8.898, 17.69], [-0.018, 2.616, 17.738], [4.16, 5.798, 17.761], [4.185, 12.011, 17.667], [-0.0, 5.759, 17.715], [-0.021, 12.004, 17.651], [2.083, 4.205, 19.409], [2.083, 10.453, 19.32], [6.259, 4.211, 19.356], [6.263, 10.443, 19.293], [2.072, 7.357, 19.436], [2.08, 1.046, 19.371], [6.273, 7.345, 19.414], [6.262, 1.049, 19.371], [4.181, 5.805, 21.081], [4.179, 11.977, 20.989], [-0.01, 5.803, 21.08], [-0.006, 11.982, 20.987], [4.175, 2.636, 21.019], [4.187, 8.904, 21.056], [-0.004, 2.636, 21.033], [-0.017, 8.908, 21.07], [2.088, 1.03, 22.578], [2.086, 7.382, 22.775], [6.26, 1.037, 22.569], [6.261, 7.387, 22.749], [2.089, 4.256, 22.676], [2.088, 10.44, 22.682], [6.26, 4.226, 22.676], [6.26, 10.47, 22.728]]}}, {"contact_face": "(100)", "contact_strains_percent": [-7.0, -7.0], "area_angstrom2": 69.7, "formula": "As16Ga32In34Sb16Sc19", "electron_barrier_eV": -0.31, "hole_barrier_eV": 0.72, "interface_energy_J_per_m2": 0.09, "rough_electron_barriers_at_the_semiconductors_upper_and_lower_faces_from_the_field_in_its_middle_eV": [-0.44, -0.17], "depth_of_the_deepest_atom_whose_bonding_differs_from_the_bulks_angstrom": 4.6, "k_mesh": [4, 4, 1], "largest_force_eV_per_angstrom": 0.042, "relaxation_settled": true, "thickest_mixed_layer_angstrom": 2.6, "contact_atoms": 53, "contact_atoms_over_3.6_angstrom_from_the_semiconductors": 32, "structure_from_the_learned_potential": {"lattice_angstrom": [[8.351, 0.0, 0.0], [0.0, 8.351, 0.0], [-0.343, -0.018, 39.38]], "species": ["In", "In", "In", "In", "In", "In", "In", "In", "Sc", "Sc", "Sc", "Sc", "Sb", "Sb", "Sb", "Sb", "Sc", "Ga", "Ga", "Ga", "Ga", "As", "As", "As", "As", "Ga", "Ga", "Ga", "Ga", "Sb", "Sb", "Sb", "Sb", "Ga", "Ga", "Ga", "Ga", "As", "As", "As", "As", "Ga", "Ga", "Ga", "Ga", "Sb", "Sb", "Sb", "Sb", "Ga", "Ga", "Ga", "Ga", "As", "As", "As", "As", "Ga", "Ga", "Ga", "Ga", "Sb", "Sb", "Sb", "Sb", "Ga", "Ga", "Ga", "Ga", "As", "As", "As", "As", "Sc", "Sc", "Ga", "Ga", "In", "In", "Sc", "Sc", "Sc", "Sc", "Ga", "Ga", "In", "In", "In", "In", "In", "In", "In", "In", "Sc", "Sc", "Sc", "Sc", "In", "In", "In", "In", "In", "In", "In", "In", "In", "In", "In", "In", "Sc", "Sc", "Sc", "Sc", "In", "In", "In", "In"], "cartesian_positions_angstrom": [[2.063, 2.096, -14.0], [6.24, 2.096, -13.974], [2.065, 6.271, -13.947], [6.238, 6.272, -13.905], [8.322, 8.365, -13.895], [4.155, 8.364, -13.897], [8.322, 4.18, -13.894], [4.155, 4.181, -13.898], [2.065, 0.095, -11.686], [6.239, 0.094, -11.647], [2.066, 4.092, -11.684], [6.237, 4.094, -11.646], [4.067, 6.272, -10.683], [0.072, 6.27, -10.686], [4.146, 2.095, -10.594], [8.336, 2.097, -10.59], [6.252, 6.271, -8.84], [4.101, 0.059, -8.815], [4.104, 4.134, -8.817], [0.068, 0.056, -8.814], [0.074, 4.136, -8.813], [6.263, 8.401, -7.308], [6.267, 4.134, -7.31], [2.086, 0.009, -7.343], [2.091, 4.175, -7.341], [6.264, 6.266, -5.821], [6.263, 2.094, -5.854], [2.088, 6.268, -5.948], [2.088, 2.092, -5.945], [8.351, 6.264, -4.326], [0.0, 2.088, -4.326], [4.176, 6.264, -4.326], [4.176, 2.088, -4.326], [0.0, 0.0, -2.748], [0.0, 4.176, -2.748], [4.176, 0.0, -2.748], [4.176, 4.176, -2.748], [6.264, 8.351, -1.374], [6.264, 4.176, -1.374], [2.088, 0.0, -1.374], [2.088, 4.176, -1.374], [6.264, 6.264, 0.0], [6.264, 2.088, 0.0], [2.088, 6.264, 0.0], [2.088, 2.088, 0.0], [8.351, 6.264, 1.579], [0.0, 2.088, 1.579], [4.176, 6.264, 1.579], [4.176, 2.088, 1.579], [0.0, 0.0, 3.158], [0.0, 4.176, 3.158], [4.176, 0.0, 3.158], [4.176, 4.176, 3.158], [6.264, 8.351, 4.531], [6.264, 4.176, 4.531], [2.088, 0.0, 4.531], [2.088, 4.176, 4.531], [6.283, 6.265, 5.894], [6.213, 2.089, 5.882], [2.038, 6.265, 5.883], [2.107, 2.089, 5.894], [4.152, 6.251, 7.42], [8.327, 2.077, 7.42], [-0.006, 6.257, 7.558], [4.171, 2.081, 7.558], [4.215, 8.224, 9.064], [0.043, 0.112, 9.07], [0.036, 4.049, 9.065], [4.215, 4.286, 9.072], [6.284, 0.04, 10.523], [2.105, 4.217, 10.523], [6.288, 4.119, 10.529], [2.116, 8.296, 10.53], [4.46, 2.078, 10.918], [0.283, 6.26, 10.917], [5.948, 6.257, 11.714], [1.772, 2.082, 11.714], [7.919, 2.074, 13.232], [3.743, 6.25, 13.231], [5.877, 4.098, 13.441], [1.701, 8.274, 13.441], [1.697, 4.233, 13.441], [5.874, 0.057, 13.441], [3.819, 2.08, 13.581], [7.995, 6.256, 13.581], [3.802, 8.32, 15.732], [3.802, 4.185, 15.733], [7.978, 4.144, 15.732], [7.977, 0.009, 15.733], [1.715, 2.075, 15.738], [5.891, 6.251, 15.737], [5.878, 2.075, 15.835], [1.702, 6.251, 15.833], [5.9, 4.181, 18.144], [5.899, 8.322, 18.144], [1.724, 4.148, 18.144], [1.724, 8.354, 18.143], [7.991, 6.252, 18.186], [7.981, 2.076, 18.225], [3.804, 6.252, 18.226], [3.815, 2.077, 18.186], [7.986, 4.171, 20.581], [7.987, 8.333, 20.582], [3.812, 4.163, 20.582], [3.811, 8.341, 20.582], [5.898, 6.251, 20.592], [5.899, 2.074, 20.574], [1.723, 6.25, 20.588], [1.722, 2.075, 20.577], [5.902, 4.167, 22.93], [5.902, 8.337, 22.93], [1.726, 4.168, 22.923], [1.726, 8.336, 22.923], [7.982, 6.252, 23.13], [7.986, 2.077, 23.063], [3.82, 6.253, 23.12], [3.816, 2.077, 23.071]]}, "structure_relaxed_in_r2scan": {"lattice_angstrom": [[8.351, 0.0, 0.0], [0.0, 8.351, 0.0], [-0.068, -0.006, 39.422]], "species": ["In", "In", "In", "In", "In", "In", "In", "In", "Sc", "Sc", "Sc", "Sc", "Sb", "Sb", "Sb", "Sb", "Sc", "Ga", "Ga", "Ga", "Ga", "As", "As", "As", "As", "Ga", "Ga", "Ga", "Ga", "Sb", "Sb", "Sb", "Sb", "Ga", "Ga", "Ga", "Ga", "As", "As", "As", "As", "Ga", "Ga", "Ga", "Ga", "Sb", "Sb", "Sb", "Sb", "Ga", "Ga", "Ga", "Ga", "As", "As", "As", "As", "Ga", "Ga", "Ga", "Ga", "Sb", "Sb", "Sb", "Sb", "Ga", "Ga", "Ga", "Ga", "As", "As", "As", "As", "Sc", "Sc", "Ga", "Ga", "In", "In", "Sc", "Sc", "Sc", "Sc", "Ga", "Ga", "In", "In", "In", "In", "In", "In", "In", "In", "Sc", "Sc", "Sc", "Sc", "In", "In", "In", "In", "In", "In", "In", "In", "In", "In", "In", "In", "Sc", "Sc", "Sc", "Sc", "In", "In", "In", "In"], "cartesian_positions_angstrom": [[1.756, 2.09, -14.04], [5.971, 2.09, -13.989], [1.784, 6.266, -13.954], [5.94, 6.266, -13.96], [8.007, 8.348, -13.92], [3.862, 8.363, -14.008], [8.007, 4.184, -13.921], [3.862, 4.169, -14.009], [1.75, 0.124, -11.75], [5.817, 0.036, -11.692], [1.75, 4.055, -11.751], [5.818, 4.144, -11.695], [3.674, 6.264, -10.823], [-0.225, 6.266, -10.647], [3.828, 2.091, -10.675], [8.046, 2.089, -10.55], [5.966, 6.266, -8.811], [4.078, 0.022, -8.97], [4.075, 4.159, -8.968], [0.081, 0.033, -8.806], [0.08, 4.146, -8.806], [6.369, 8.341, -7.249], [6.367, 4.189, -7.25], [2.129, 0.007, -7.362], [2.126, 4.17, -7.36], [6.296, 6.265, -5.814], [6.264, 2.089, -5.892], [2.096, 6.265, -5.972], [2.092, 2.088, -5.964], [8.351, 6.264, -4.326], [0.0, 2.088, -4.326], [4.176, 6.264, -4.326], [4.176, 2.088, -4.326], [0.0, 0.0, -2.748], [0.0, 4.176, -2.748], [4.176, 0.0, -2.748], [4.176, 4.176, -2.748], [6.264, 8.351, -1.374], [6.264, 4.176, -1.374], [2.088, 0.0, -1.374], [2.088, 4.176, -1.374], [6.264, 6.264, 0.0], [6.264, 2.088, 0.0], [2.088, 6.264, 0.0], [2.088, 2.088, 0.0], [8.351, 6.264, 1.579], [0.0, 2.088, 1.579], [4.176, 6.264, 1.579], [4.176, 2.088, 1.579], [0.0, 0.0, 3.158], [0.0, 4.176, 3.158], [4.176, 0.0, 3.158], [4.176, 4.176, 3.158], [6.264, 8.351, 4.531], [6.264, 4.176, 4.531], [2.088, 0.0, 4.531], [2.088, 4.176, 4.531], [6.281, 6.264, 5.913], [6.216, 2.088, 5.903], [2.039, 6.264, 5.905], [2.105, 2.088, 5.912], [4.153, 6.264, 7.446], [8.329, 2.088, 7.444], [-0.008, 6.264, 7.546], [4.169, 2.088, 7.542], [4.21, 8.261, 9.09], [0.032, 0.093, 9.091], [0.031, 4.083, 9.091], [4.21, 4.266, 9.09], [6.288, 0.041, 10.573], [2.113, 4.215, 10.573], [6.287, 4.132, 10.572], [2.113, 8.31, 10.573], [4.533, 2.086, 11.069], [0.374, 6.262, 11.074], [6.008, 6.262, 11.776], [1.825, 2.086, 11.776], [7.859, 2.086, 13.145], [3.685, 6.261, 13.139], [5.89, 4.134, 13.523], [1.718, 8.312, 13.523], [1.719, 4.211, 13.523], [5.891, 0.038, 13.523], [3.872, 2.085, 13.68], [8.049, 6.261, 13.672], [3.807, 8.303, 15.77], [3.807, 4.218, 15.77], [7.981, 4.128, 15.773], [7.981, 0.042, 15.773], [1.723, 2.085, 15.8], [5.9, 6.261, 15.792], [5.885, 2.085, 15.866], [1.709, 6.261, 15.861], [5.906, 4.183, 18.183], [5.906, 8.337, 18.184], [1.727, 4.163, 18.182], [1.727, 8.357, 18.182], [7.99, 6.26, 18.169], [7.998, 2.084, 18.284], [3.82, 6.26, 18.277], [3.815, 2.085, 18.169], [7.99, 4.185, 20.613], [7.99, 8.335, 20.613], [3.812, 4.164, 20.588], [3.812, 8.356, 20.588], [5.91, 6.26, 20.61], [5.9, 2.084, 20.583], [1.715, 6.26, 20.595], [1.726, 2.084, 20.609], [5.903, 4.18, 22.889], [5.903, 8.34, 22.889], [1.722, 4.176, 22.905], [1.722, 8.344, 22.905], [7.983, 6.26, 23.192], [7.98, 2.084, 23.11], [3.812, 6.26, 23.108], [3.82, 2.084, 23.101]]}}, {"contact_face": "(110)", "contact_strains_percent": [-1.3, -7.0], "area_angstrom2": 104.6, "formula": "As24Ga42In51Sb24Sc23", "electron_barrier_eV": -0.07, "hole_barrier_eV": 0.48, "interface_energy_J_per_m2": 0.4, "depth_of_the_deepest_atom_whose_bonding_differs_from_the_bulks_angstrom": 4.5, "k_mesh": [4, 2, 1], "largest_force_eV_per_angstrom": 0.09, "relaxation_settled": true, "thickest_mixed_layer_angstrom": 0.5, "contact_atoms": 74, "contact_atoms_over_3.6_angstrom_from_the_semiconductors": 52, "structure_from_the_learned_potential": {"lattice_angstrom": [[4.176, 4.176, 0.0], [-12.527, 12.527, 0.0], [5.927, -5.871, 38.145]], "species": ["In", "In", "In", "In", "In", "In", "In", "In", "Sc", "In", "Sc", "Sc", "In", "In", "Sc", "Sb", "Sb", "Sb", "Sb", "Sb", "Sc", "Sb", "Ga", "Ga", "Ga", "Ga", "Ga", "Ga", "As", "As", "As", "As", "As", "As", "Ga", "Ga", "Ga", "Ga", "Ga", "Ga", "Sb", "Sb", "Sb", "Sb", "Sb", "Sb", "Ga", "Ga", "Ga", "Ga", "Ga", "Ga", "As", "As", "As", "As", "As", "As", "Ga", "Ga", "Ga", "Ga", "Ga", "Ga", "Sb", "Sb", "Sb", "Sb", "Sb", "Sb", "Ga", "Ga", "Ga", "Ga", "Ga", "Ga", "As", "As", "As", "As", "As", "As", "Ga", "Ga", "Ga", "Ga", "Ga", "Ga", "Sb", "Sb", "Sb", "Sb", "Sb", "Sb", "Ga", "Ga", "Ga", "Ga", "Ga", "Ga", "As", "As", "As", "As", "Sc", "Sc", "As", "As", "In", "In", "In", "In", "Sc", "Sc", "Sc", "Sc", "In", "In", "In", "In", "In", "In", "In", "In", "Sc", "Sc", "Sc", "Sc", "In", "In", "In", "In", "In", "In", "In", "In", "In", "In", "In", "In", "Sc", "Sc", "Sc", "Sc", "In", "In", "In", "In", "In", "In", "In", "In", "In", "In", "In", "In", "Sc", "Sc", "Sc", "Sc", "In", "In", "In", "In"], "cartesian_positions_angstrom": [[-7.993, 10.098, -14.16], [0.406, 5.729, -14.005], [-4.872, 6.886, -14.046], [-9.084, 15.244, -13.891], [-2.838, 8.96, -13.881], [-5.821, 12.237, -13.817], [-1.465, 3.354, -13.337], [-11.389, 13.317, -13.261], [-2.244, 6.275, -12.513], [-0.179, 8.386, -12.564], [-5.569, 9.629, -12.49], [-8.408, 12.614, -12.417], [-3.13, 11.496, -12.248], [-10.496, 10.594, -12.089], [2.017, 4.38, -11.678], [0.07, 2.082, -10.57], [-7.932, 10.415, -10.457], [-0.08, 6.153, -10.357], [-4.329, 6.274, -10.34], [-8.681, 14.727, -10.37], [-2.141, 4.024, -10.256], [-4.55, 10.448, -9.995], [-8.3, 12.549, -8.798], [0.142, 0.074, -8.749], [-0.228, 8.369, -8.656], [-4.18, 8.267, -8.606], [-8.363, 8.474, -8.641], [0.113, 4.065, -8.59], [-6.276, 12.63, -7.312], [-10.362, 12.521, -7.344], [-2.149, 8.323, -7.197], [-6.285, 8.374, -7.26], [2.196, 4.169, -7.309], [-2.128, 4.12, -7.314], [-6.263, 10.499, -5.921], [-10.443, 10.481, -5.899], [-2.085, 6.212, -5.896], [-6.276, 6.298, -5.881], [-10.421, 14.593, -5.923], [2.082, 6.236, -5.905], [-4.176, 10.439, -4.326], [-8.351, 10.439, -4.326], [0.0, 6.264, -4.326], [-4.176, 6.264, -4.326], [-8.351, 14.615, -4.326], [0.0, 2.088, -4.326], [-8.351, 8.351, -2.748], [-8.351, 12.527, -2.748], [-4.176, 4.176, -2.748], [-4.176, 8.351, -2.748], [0.0, 0.0, -2.748], [0.0, 4.176, -2.748], [-6.264, 12.527, -1.374], [-10.439, 12.527, -1.374], [-2.088, 8.351, -1.374], [-6.264, 8.351, -1.374], [2.088, 4.176, -1.374], [-2.088, 4.176, -1.374], [-6.264, 10.439, 0.0], [-10.439, 10.439, 0.0], [-2.088, 6.264, 0.0], [-6.264, 6.264, 0.0], [-10.439, 14.615, 0.0], [2.088, 6.264, 0.0], [-4.176, 10.439, 1.579], [-8.351, 10.439, 1.579], [0.0, 6.264, 1.579], [-4.176, 6.264, 1.579], [-8.351, 14.615, 1.579], [0.0, 2.088, 1.579], [-8.351, 8.351, 3.158], [-8.351, 12.527, 3.158], [-4.176, 4.176, 3.158], [-4.176, 8.351, 3.158], [0.0, 0.0, 3.158], [0.0, 4.176, 3.158], [-6.264, 12.527, 4.531], [-10.439, 12.527, 4.531], [-2.088, 8.351, 4.531], [-6.264, 8.351, 4.531], [2.088, 4.176, 4.531], [-2.088, 4.176, 4.531], [-6.291, 10.438, 5.897], [-10.444, 10.454, 5.909], [-2.063, 6.272, 5.904], [-6.276, 6.26, 5.852], [-10.437, 14.616, 5.923], [2.096, 6.253, 5.912], [-4.193, 6.301, 7.419], [-4.18, 10.364, 7.429], [-0.007, 2.008, 7.53], [-8.335, 14.686, 7.531], [-8.365, 10.448, 7.525], [0.018, 6.27, 7.532], [-4.272, 12.369, 9.015], [-4.078, 4.334, 9.041], [-0.117, 4.068, 9.074], [-4.235, 8.316, 9.068], [-8.21, 12.645, 9.097], [-12.514, 12.522, 9.264], [-2.069, 8.19, 10.377], [-6.302, 8.537, 10.447], [1.981, 4.098, 10.51], [-10.316, 12.57, 10.534], [0.119, 6.342, 10.713], [-8.509, 10.326, 10.68], [-2.037, 4.289, 10.784], [-6.303, 12.413, 10.803], [-3.143, 10.48, 11.44], [-1.43, 1.605, 12.551], [-6.944, 14.982, 12.545], [-4.613, 4.669, 12.708], [-5.799, 10.132, 12.599], [-2.478, 6.629, 12.636], [0.602, 3.632, 12.769], [-8.944, 12.907, 12.812], [-8.418, 10.147, 13.921], [0.122, 6.246, 14.098], [-5.273, 7.322, 14.044], [1.019, 0.977, 14.28], [3.131, 3.074, 14.286], [-3.139, 9.381, 14.246], [-2.006, 4.154, 14.433], [-6.326, 12.436, 14.437], [2.591, 5.67, 16.028], [-0.522, 8.793, 15.989], [-3.664, 11.94, 15.944], [-6.773, 15.076, 15.98], [0.539, 3.578, 15.993], [-2.644, 6.757, 15.89], [-5.789, 9.84, 15.877], [-8.878, 12.95, 15.952], [3.15, 3.029, 17.615], [-0.029, 6.217, 17.614], [-3.152, 9.344, 17.55], [-6.275, 12.437, 17.599], [1.038, 0.962, 17.616], [-2.104, 4.137, 17.612], [-5.225, 7.241, 17.533], [-8.363, 10.356, 17.604], [0.525, 3.596, 19.242], [-2.639, 6.769, 19.235], [-5.738, 9.819, 19.207], [-8.864, 12.959, 19.283], [2.591, 5.684, 19.267], [-0.558, 8.855, 19.256], [-3.656, 11.924, 19.24], [-6.768, 15.034, 19.259], [1.027, 0.97, 20.881], [-2.127, 4.145, 20.847], [-5.241, 7.248, 20.957], [-8.328, 10.304, 20.944], [3.12, 3.032, 20.931], [-0.065, 6.244, 20.927], [-3.182, 9.358, 20.922], [-6.233, 12.374, 20.935], [2.586, 5.689, 22.513], [-0.57, 8.848, 22.564], [-3.644, 11.894, 22.609], [-6.808, 15.039, 22.444], [0.507, 3.63, 22.469], [-2.69, 6.798, 22.575], [-5.758, 9.768, 22.701], [-8.842, 12.868, 22.542]]}, "structure_relaxed_in_r2scan": {"lattice_angstrom": [[4.176, 4.176, 0.0], [-12.527, 12.527, 0.0], [5.915, -5.86, 38.043]], "species": ["In", "In", "In", "In", "In", "In", "In", "In", "Sc", "In", "Sc", "Sc", "In", "In", "Sc", "Sb", "Sb", "Sb", "Sb", "Sb", "Sc", "Sb", "Ga", "Ga", "Ga", "Ga", "Ga", "Ga", "As", "As", "As", "As", "As", "As", "Ga", "Ga", "Ga", "Ga", "Ga", "Ga", "Sb", "Sb", "Sb", "Sb", "Sb", "Sb", "Ga", "Ga", "Ga", "Ga", "Ga", "Ga", "As", "As", "As", "As", "As", "As", "Ga", "Ga", "Ga", "Ga", "Ga", "Ga", "Sb", "Sb", "Sb", "Sb", "Sb", "Sb", "Ga", "Ga", "Ga", "Ga", "Ga", "Ga", "As", "As", "As", "As", "As", "As", "Ga", "Ga", "Ga", "Ga", "Ga", "Ga", "Sb", "Sb", "Sb", "Sb", "Sb", "Sb", "Ga", "Ga", "Ga", "Ga", "Ga", "Ga", "As", "As", "As", "As", "Sc", "Sc", "As", "As", "In", "In", "In", "In", "Sc", "Sc", "Sc", "Sc", "In", "In", "In", "In", "In", "In", "In", "In", "Sc", "Sc", "Sc", "Sc", "In", "In", "In", "In", "In", "In", "In", "In", "In", "In", "In", "In", "Sc", "Sc", "Sc", "Sc", "In", "In", "In", "In", "In", "In", "In", "In", "In", "In", "In", "In", "Sc", "Sc", "Sc", "Sc", "In", "In", "In", "In"], "cartesian_positions_angstrom": [[-8.006, 10.032, -14.127], [0.404, 5.756, -14.025], [-4.871, 6.859, -14.049], [-9.08, 15.198, -13.973], [-2.825, 8.931, -13.859], [-5.836, 12.172, -13.822], [-1.419, 3.37, -13.305], [-11.406, 13.308, -13.192], [-2.215, 6.265, -12.527], [-0.142, 8.36, -12.593], [-5.55, 9.571, -12.526], [-8.451, 12.579, -12.511], [-3.13, 11.466, -12.247], [-10.529, 10.566, -12.136], [2.104, 4.458, -11.734], [0.122, 2.12, -10.554], [-7.942, 10.431, -10.47], [-0.058, 6.149, -10.382], [-4.338, 6.25, -10.369], [-8.689, 14.706, -10.379], [-2.121, 4.017, -10.207], [-4.578, 10.444, -10.0], [-8.298, 12.536, -8.783], [0.142, 0.072, -8.761], [-0.236, 8.363, -8.633], [-4.17, 8.25, -8.622], [-8.377, 8.479, -8.65], [0.111, 4.093, -8.552], [-6.273, 12.633, -7.288], [-10.362, 12.526, -7.329], [-2.164, 8.328, -7.18], [-6.286, 8.369, -7.277], [2.214, 4.168, -7.302], [-2.15, 4.129, -7.282], [-6.263, 10.49, -5.931], [-10.445, 10.487, -5.894], [-2.09, 6.213, -5.89], [-6.275, 6.306, -5.887], [-10.419, 14.596, -5.925], [2.085, 6.23, -5.903], [-4.176, 10.439, -4.326], [-8.351, 10.439, -4.326], [0.0, 6.264, -4.326], [-4.176, 6.264, -4.326], [-8.351, 14.615, -4.326], [0.0, 2.088, -4.326], [-8.351, 8.351, -2.748], [-8.351, 12.527, -2.748], [-4.176, 4.176, -2.748], [-4.176, 8.351, -2.748], [0.0, 0.0, -2.748], [0.0, 4.176, -2.748], [-6.264, 12.527, -1.374], [-10.439, 12.527, -1.374], [-2.088, 8.351, -1.374], [-6.264, 8.351, -1.374], [2.088, 4.176, -1.374], [-2.088, 4.176, -1.374], [-6.264, 10.439, 0.0], [-10.439, 10.439, 0.0], [-2.088, 6.264, 0.0], [-6.264, 6.264, 0.0], [-10.439, 14.615, 0.0], [2.088, 6.264, 0.0], [-4.176, 10.439, 1.579], [-8.351, 10.439, 1.579], [0.0, 6.264, 1.579], [-4.176, 6.264, 1.579], [-8.351, 14.615, 1.579], [0.0, 2.088, 1.579], [-8.351, 8.351, 3.158], [-8.351, 12.527, 3.158], [-4.176, 4.176, 3.158], [-4.176, 8.351, 3.158], [0.0, 0.0, 3.158], [0.0, 4.176, 3.158], [-6.264, 12.527, 4.531], [-10.439, 12.527, 4.531], [-2.088, 8.351, 4.531], [-6.264, 8.351, 4.531], [2.088, 4.176, 4.531], [-2.088, 4.176, 4.531], [-6.252, 10.441, 5.894], [-10.442, 10.456, 5.93], [-2.068, 6.273, 5.901], [-6.275, 6.258, 5.862], [-10.426, 14.61, 5.951], [2.105, 6.249, 5.916], [-4.19, 6.318, 7.418], [-4.154, 10.394, 7.451], [-0.006, 2.009, 7.548], [-8.335, 14.67, 7.576], [-8.322, 10.491, 7.466], [0.013, 6.284, 7.487], [-4.184, 12.46, 8.981], [-4.108, 4.332, 9.032], [-0.156, 4.107, 9.059], [-4.209, 8.333, 9.07], [-8.253, 12.596, 9.153], [-12.545, 12.521, 9.296], [-2.06, 8.179, 10.402], [-6.229, 8.622, 10.455], [1.929, 4.1, 10.527], [-10.369, 12.557, 10.582], [0.19, 6.383, 10.7], [-8.604, 10.227, 10.732], [-1.98, 4.286, 10.904], [-6.568, 12.448, 11.161], [-3.158, 10.542, 11.428], [-1.418, 1.56, 12.616], [-6.981, 14.973, 12.609], [-4.643, 4.695, 12.778], [-5.8, 10.127, 12.687], [-2.473, 6.615, 12.676], [0.568, 3.639, 12.831], [-8.946, 12.828, 12.88], [-8.44, 10.088, 13.954], [0.1, 6.24, 14.152], [-5.266, 7.302, 14.085], [1.026, 0.976, 14.31], [3.136, 3.058, 14.266], [-3.122, 9.387, 14.28], [-2.054, 4.137, 14.434], [-6.334, 12.409, 14.502], [2.583, 5.623, 16.036], [-0.541, 8.763, 16.037], [-3.644, 11.917, 15.991], [-6.798, 15.089, 15.963], [0.508, 3.552, 15.967], [-2.676, 6.732, 15.882], [-5.771, 9.826, 15.865], [-8.879, 12.95, 15.949], [3.132, 3.025, 17.596], [-0.032, 6.2, 17.596], [-3.143, 9.314, 17.542], [-6.262, 12.442, 17.598], [1.043, 0.944, 17.603], [-2.112, 4.127, 17.579], [-5.226, 7.237, 17.551], [-8.343, 10.359, 17.546], [0.502, 3.573, 19.183], [-2.636, 6.76, 19.2], [-5.726, 9.831, 19.194], [-8.849, 12.955, 19.216], [2.572, 5.661, 19.228], [-0.557, 8.848, 19.239], [-3.635, 11.937, 19.254], [-6.748, 15.036, 19.208], [1.034, 0.969, 20.818], [-2.124, 4.116, 20.8], [-5.228, 7.265, 20.964], [-8.332, 10.332, 20.898], [3.11, 3.045, 20.85], [-0.044, 6.206, 20.851], [-3.145, 9.34, 20.868], [-6.247, 12.409, 20.881], [2.586, 5.654, 22.462], [-0.549, 8.807, 22.496], [-3.654, 11.92, 22.512], [-6.831, 15.07, 22.384], [0.486, 3.606, 22.4], [-2.667, 6.747, 22.472], [-5.767, 9.788, 22.682], [-8.847, 12.886, 22.445]]}}], "notes_on_the_results": {"notes": ["in cells 1, 2 and 4 the two interfaces together are rich in the semiconductor's anions, as the search could choose among a face's endings and add atoms; a real contact with fewer to draw on could have another barrier", "at electron barriers under 0.19 eV the Fermi level is inside r²SCAN's own conduction band, whose electrons may hold the barrier up", "in 1 of its 4 cells the two crystals have mixed, so the interface isn't abrupt: the barrier there is that of the mixed layer found, and not of the contact's own crystal and face, and the interface energy includes the heat of that reaction, as far as this thin cell and short search let it go", "the search could add or remove atoms at the chemical potentials given, as if from a reservoir, and the interface energy includes what that gained; had the two crystals been their only source, with pure elements left over or the alloy's proportions shifted, the same cells would give 0.85 J/m², or less if those elements reacted in turn", "along (001) this ordered alloy is a stack of pure planes, and the search tried only three of each face's four endings, so which parent compound's layer meets the contact, and a surplus of up to a plane, may come from that limit or from only a slight preference"]}, "run_times": ["structure search with the learned potential PET-MAD, 5 runs (117 to 165 atoms): 544 to 821 s each on 16 vCPUs (AMD EPYC, Intel Xeon).", "r²SCAN relaxation in our DFT code, 2 runs (117 to 129 atoms): 175 to 377 s each on 16 vCPUs (AMD EPYC).", "r²SCAN single point in our DFT code (129 atoms): 355 s on 60 vCPUs (AMD EPYC).", "r²SCAN relaxation in our DFT code, 2 runs (164 to 165 atoms): 220 to 333 s each on 60 vCPUs (AMD EPYC).", "r²SCAN single point in our DFT code, 2 runs (164 to 165 atoms): 104 to 271 s each on 60 vCPUs (AMD EPYC, Intel Xeon).", "r²SCAN single point in our DFT code (117 atoms): 240 s on 16 vCPUs (Intel Xeon)."]}